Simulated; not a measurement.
{"formula": "LaCeO2Te", "space_group": "I4mm", "property": "orbital make-up of the electronic states", "method": {"name": "r²SCAN, with Löwdin's projections of the states", "program": "our DFT code", "known_error": "In our tests on 61 crystals, our DFT code and VASP agreed within 0.05 eV on a centre and 1 point on a share nine times in ten, but another choice of orbitals often changes a share by 10 to 60% of itself, and typically moves a centre by 0.1 eV, or by 0.3 for an early metal's d and 0.7 for a metal's p."}, "notes": ["Our DFT code projects the states on free atoms' orbitals, made orthogonal by Löwdin's method, and our own script averages over energy, so counts and shares are approximate.", "A shell's centre is the mean energy of the middle 80% of its filled states, over all its element's atoms, and its marks are the means around their 10% and 90% points. Its count includes its share of the bonds, so a formally empty shell has one too.", "What a shell has below the lowest energy that is counted, as in the 2s bands of N, O and F, is left out, so its count can be short.", "Energies are from the valence-band top, and states are counted down to −12 eV, or −17 for Te 5s. A shell may have gaps between its marks, so its centre is a mean and needn't be a level. Weight in a distant band can pull a mark far out, and the centre too.", "The shares of the highest filled and the lowest empty state are means over any states that are degenerate with them. Those within 0.3 eV can differ, since a flatter band nearby can outweigh that state.", "The rest of the states lies in shells that aren't named, such as most elements' outer s, or in no orbital, as between the atoms. Most metals' empty p shells aren't projected on, so their neighbours' counts and shares take in part of that weight.", "The d shells of La and Ce are wide enough to take in part of the neighbours' states, so their weight in the filled states can be too high.", "The f shell of La is empty in the free atom, so its count is mixed in from other states, and its weight in the filled states depends much on the projection.", "These states are calculated without spin–orbit coupling, which would split Ce 4f and Te 5p.", "The remaining notes are on the crystal's structure and ground state.", "r²SCAN leaves the 4f electron of trivalent Ce at the Fermi level, which can make an insulator a metal. A partly filled 4f shell has several states in r²SCAN, and a calculation can end in one that is up to 0.1 eV per atom above the lowest.", "Beside the open 4f shell of trivalent Ce, Eu or Yb, the gap in r²SCAN usually opens at the 4f levels, and was 4 to 8 times too narrow in our tests on five oxides.", "r²SCAN can choose the wrong magnetic order, or give one to a crystal that really has none."], "caution": "The crystal's structure or ground state is in some doubt; see the notes after the results.", "structure": {"cell": {"a": 4.105, "c": 13.071}, "sites": [["La", "2a", 0, 0, 0], ["Ce", "2a", 0, 0, 0.3177], ["O", "4b", 0, 0.5, 0.4069], ["Te", "2a", 0, 0, 0.6591]], "relaxed_in": "r²SCAN", "starting_structure": "a calculated one from the Open Quantum Materials Database"}, "values": {"filled_shells": {"La 5d": {"electrons_per_atom": 1.4, "centre_eV": -4.64, "lower_mark_eV": -6.9, "upper_mark_eV": -2.5}, "La 4f": {"electrons_per_atom": 0.2, "centre_eV": -3.88, "lower_mark_eV": -5.2, "upper_mark_eV": -2.0}, "Ce 5d": {"electrons_per_atom": 1.3, "centre_eV": -4.67, "lower_mark_eV": -6.8, "upper_mark_eV": -2.5}, "Ce 4f": {"electrons_per_atom": 1.2, "centre_eV": -0.48, "lower_mark_eV": -4.0, "upper_mark_eV": 0.0}, "O 2p": {"electrons_per_atom": 4.7, "centre_eV": -4.7, "lower_mark_eV": -5.4, "upper_mark_eV": -3.6}, "Te 5s": {"electrons_per_atom": 1.7, "centre_eV": -11.24, "lower_mark_eV": -11.5, "upper_mark_eV": -10.8}, "Te 5p": {"electrons_per_atom": 4.7, "centre_eV": -2.73, "lower_mark_eV": -4.0, "upper_mark_eV": -1.7}}, "shares_within_0.3_eV_of_the_valence_band_top_percent": {"Ce 4f": 95, "Ce 5d": 1, "La 5d": 1, "O 2p": 1, "Te 5p": 1, "the rest": 1}, "shares_within_0.3_eV_of_the_conduction_band_bottom_percent": {"Ce 4f": 89, "Ce 5d": 6, "La 5d": 2, "La 4f": 1, "O 2p": 1, "the rest": 1}, "shares_of_the_highest_filled_state_percent": {"Ce 4f": 93, "Ce 5d": 2, "O 2p": 2, "Te 5p": 2, "La 5d": 1, "La 4f": 1}, "shares_of_the_lowest_empty_state_percent": {"Ce 4f": 75, "Ce 5d": 13, "La 5d": 5, "La 4f": 2, "the rest": 4}, "other_spins_edge_below_the_valence_band_top_eV": 1.3, "other_spins_edge_above_the_conduction_band_bottom_eV": 0.51, "top_and_bottom_have_opposite_spins": false}, "ground_state": {"method": "r²SCAN", "program": "our DFT code", "energy_above_hull_meV_per_atom": 1, "magnetic_order": "ferromagnetic", "kind_of_order_is_decided_in_this_method": false}, "notes_on_the_results": {"notes": ["The remaining notes are on the crystal's structure and ground state.", "The magnetic order is undecided, since an order that lay near or below parallel spins in rougher runs has no final run on this structure.", "A distortion to a lower symmetry strains the crystal by up to 0.3% and shifts atoms by up to 0.03 Å, which is averaged out in the structure that is given."]}, "run_times": {"this_property": ["Our DFT code, r²SCAN single point with density of states (10 atoms, 256 k-points, 1,372-point k-mesh for the density of states, spin-polarised): 2.0 min on 16 vCPUs (AMD EPYC)."]}}